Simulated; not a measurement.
{"material": "amorphous Zr₀.₈Y₀.₂O₁.₆₃N₀.₁₈ on GaN", "family": "amorphous insulators on GaN and silicon carbide", "design": {"channel": "GaN", "host": "Zr", "guest": "Y", "share": 0.2, "nitrogen": 0.1}, "what": "one cell of amorphous Zr₀.₈Y₀.₂O₁.₆₃N₀.₁₈", "formula": "Y7Zr28N7O56", "method": "Quenched from the melt with the learned potential PET-MAD, which also gave the vibrations, and relaxed with its cell in r²SCAN (our DFT code). The gap with vibrations is from one snapshot, so its difference from the gap at rest is noisy. A gap is at Γ. It passes over one filled level for every 20 anions, and up to as many empty ones that are spread over fewer than ten atoms. The optical permittivity is from r²SCAN in VASP.", "check_against_measurements": {"summary": "Barriers for holes were compared with 18 photoemission values from three groups, mostly of simple oxides on GaN. A change of insulator within one group's values was 0.63 eV off, against 1.03 eV for predicting no change, but among the metal oxides alone it was hardly better than predicting no change. Barriers for electrons failed the same check (1.6 eV off, no better than no change), and oxynitrides, the interface's own dipole and the other properties are unchecked.", "properties": {"barrier for holes": {"bar": "missed, with an error in a change of 0.63 eV, where 0.5 was allowed and predicting no change gives 1.03", "least_change_taken_as_resolved": "0.65 eV"}}, "failed": {"barrier for electrons": "an error in a change of 1.63 eV, against a bar of 0.50 and 1.60 for predicting no change"}}, "known_limit": "Against 12 measured cases on GaN and SiC, ten of this method's conduction edges were within about 0.8 eV, as often high as low. MgO's was about 3 eV too low, and that of an oxide of Al and Ti 1.5 eV too high. So a change in the barrier for electrons between insulators was no better than predicting none.", "caveats": ["By our own rule, a cell is partly crystallised if its cations' strongest Bragg peak is over half a perfect crystal's. Glassy ones have 0.15 to 0.4 of it, and some lie between.", "The hybrid's gaps of these glasses can miss those of real films by about 2 eV either way. Silica's is 9.9 eV against a measured 8.9 (Afanas'ev and Stesmans, 2000), and MgO's barriers on GaN are 2.3 eV for holes and 0.1 for electrons, against a measured 1.2 and 2.8 (Supardan and colleagues, 2019)."], "quench_ps": 13.8, "partly_crystallised": false, "density_g_cm3": 5.363, "optical_permittivity_zz": 4.776, "gap_ev": {"r2scan": 3.538, "hse06": 4.421, "dielectric_dependent_pbe0": 4.835, "dielectric_dependent_pbe0_with_vibrations": 4.614}, "cations": {"Y": {"anions_around": 7.286, "median_bond_angstrom": 2.357}, "Zr": {"anions_around": 6.429, "median_bond_angstrom": 2.137}}, "largest_force_left_ev_angstrom": 0.032, "structure_from_learned_potential": {"lattice_angstrom": [[10.952, 0.0, 0.0], [0.0, 10.952, 0.0], [0.0, 0.0, 10.952]], "sites_fractional": [["O", 0.8202, 0.7174, 0.02], ["Zr", 0.0486, 0.1004, 0.0308], ["N", 0.074, 0.22, 0.8668], ["O", 0.6588, 0.3876, 0.3323], ["Zr", 0.8255, 0.6044, 0.1778], ["Zr", 0.8517, 0.9092, 0.2805], ["N", 0.995, 0.9217, 0.1451], ["Zr", 0.5676, 0.5585, 0.3902], ["O", 0.1363, 0.153, 0.5798], ["O", 0.6692, 0.9835, 0.6254], ["Zr", 0.1817, 0.3737, 0.7426], ["O", 0.2439, 0.0545, 0.9752], ["O", 0.1625, 0.7647, 0.3447], ["O", 0.7316, 0.5254, 0.7652], ["O", 0.5284, 0.3858, 0.0723], ["Zr", 0.5513, 0.8301, 0.2307], ["Zr", 0.6523, 0.3981, 0.9306], ["Zr", 0.602, 0.0382, 0.4485], ["O", 0.839, 0.7808, 0.6474], ["Zr", 0.295, 0.1444, 0.4905], ["O", 0.6675, 0.6249, 0.534], ["O", 0.0235, 0.9546, 0.902], ["Zr", 0.3345, 0.7889, 0.4615], ["Y", 0.1731, 0.3262, 0.2165], ["N", 0.7654, 0.1386, 0.4064], ["O", 0.4985, 0.1975, 0.4263], ["O", 0.318, 0.2513, 0.8181], ["O", 0.2532, 0.5243, 0.7913], ["O", 0.0228, 0.6389, 0.1276], ["Zr", 0.3387, 0.8872, 0.997], ["O", 0.0145, 0.3046, 0.0959], ["O", 0.307, 0.8751, 0.8154], ["Y", 0.2016, 0.0549, 0.7666], ["N", 0.6393, 0.632, 0.2284], ["N", 0.986, 0.9675, 0.4036], ["N", 0.4803, 0.7645, 0.0627], ["O", 0.6376, 0.1951, 0.1646], ["O", 0.1837, 0.7486, 0.9896], ["O", 0.5956, 0.5781, 0.9565], ["Zr", 0.196, 0.6752, 0.1771], ["Zr", 0.9471, 0.339, 0.9216], ["Zr", 0.1398, 0.9571, 0.2737], ["Y", 0.0281, 0.7734, 0.4925], ["O", 0.141, 0.1213, 0.1947], ["O", 0.5124, 0.4165, 0.7975], ["O", 0.855, 0.1377, 0.0543], ["Zr", 0.6569, 0.808, 0.5857], ["O", 0.4256, 0.7087, 0.3185], ["Zr", 0.4862, 0.5726, 0.1082], ["Zr", 0.4975, 0.287, 0.259], ["O", 0.5786, 0.7352, 0.7407], ["O", 0.4869, 0.8638, 0.5233], ["O", 0.0039, 0.4648, 0.796], ["O", 0.382, 0.1009, 0.6444], ["O", 0.0871, 0.891, 0.6637], ["O", 0.4218, 0.5959, 0.5294], ["O", 0.5646, 0.4139, 0.5603], ["Zr", 0.9956, 0.7875, 0.0094], ["Y", 0.402, 0.1882, 0.9858], ["O", 0.275, 0.2942, 0.3855], ["O", 0.132, 0.4331, 0.568], ["O", 0.3013, 0.5433, 0.1177], ["Y", 0.8344, 0.2853, 0.2098], ["O", 0.6906, 0.8705, 0.3938], ["O", 0.4303, 0.4585, 0.3123], ["O", 0.8718, 0.3403, 0.546], ["O", 0.2655, 0.8637, 0.1691], ["Y", 0.1955, 0.7159, 0.7745], ["Zr", 0.9938, 0.4401, 0.4396], ["O", 0.0069, 0.2677, 0.3586], ["O", 0.351, 0.2469, 0.162], ["O", 0.7043, 0.9144, 0.1403], ["O", 0.2117, 0.706, 0.5698], ["O", 0.9874, 0.7185, 0.8211], ["Zr", 0.9537, 0.1317, 0.4956], ["O", 0.7996, 0.4313, 0.0521], ["Zr", 0.675, 0.0679, 0.0379], ["O", 0.7908, 0.2889, 0.8393], ["Zr", 0.5593, 0.5557, 0.6848], ["O", 0.9494, 0.593, 0.545], ["O", 0.5028, 0.9881, 0.2985], ["O", 0.8866, 0.4719, 0.2901], ["O", 0.8824, 0.736, 0.3079], ["O", 0.1537, 0.5032, 0.336], ["Zr", 0.7367, 0.1203, 0.7566], ["Zr", 0.8918, 0.5941, 0.7163], ["Zr", 0.2887, 0.4663, 0.4665], ["Zr", 0.7042, 0.3027, 0.4923], ["O", 0.5891, 0.1975, 0.8929], ["Y", 0.6432, 0.7723, 0.9353], ["O", 0.3298, 0.3426, 0.6044], ["O", 0.6306, 0.2044, 0.6335], ["O", 0.7439, 0.9693, 0.8735], ["O", 0.267, 0.9732, 0.4243], ["Zr", 0.9295, 0.915, 0.7456], ["O", 0.4937, 0.0065, 0.0097], ["Zr", 0.466, 0.2679, 0.694], ["N", 0.8964, 0.0822, 0.6727]]}, "structure_after_r2scan": {"lattice_angstrom": [[10.924, -0.221, 0.157], [-0.221, 10.898, -0.168], [0.157, -0.168, 10.858]], "sites_fractional": [["O", 0.8234, 0.7192, 0.0295], ["Zr", 0.0457, 0.1118, 0.0247], ["N", 0.082, 0.2293, 0.8614], ["O", 0.6705, 0.3756, 0.3333], ["Zr", 0.832, 0.6281, 0.197], ["Zr", 0.828, 0.9448, 0.3037], ["N", 0.9733, 0.9369, 0.1451], ["Zr", 0.5948, 0.5364, 0.4051], ["O", 0.1412, 0.1777, 0.5908], ["O", 0.6586, 0.9715, 0.6468], ["Zr", 0.1867, 0.3605, 0.7289], ["O", 0.2536, 0.0518, 0.9625], ["O", 0.145, 0.7836, 0.3401], ["O", 0.7302, 0.5246, 0.7789], ["O", 0.5377, 0.3798, 0.0801], ["Zr", 0.5426, 0.8168, 0.2425], ["Zr", 0.6637, 0.3976, 0.9312], ["Zr", 0.5606, 0.0235, 0.4873], ["O", 0.8345, 0.7809, 0.6515], ["Zr", 0.2892, 0.1674, 0.4751], ["O", 0.6852, 0.6163, 0.5513], ["O", 0.0354, 0.9574, 0.8991], ["Zr", 0.3172, 0.8229, 0.4451], ["Y", 0.187, 0.3424, 0.2006], ["N", 0.771, 0.1189, 0.4016], ["O", 0.4971, 0.1946, 0.422], ["O", 0.3242, 0.2337, 0.7969], ["O", 0.2759, 0.5168, 0.7696], ["O", 0.0235, 0.6589, 0.1432], ["Zr", 0.338, 0.8827, 0.987], ["O", 0.0211, 0.3173, 0.0902], ["O", 0.3044, 0.8654, 0.8041], ["Y", 0.2087, 0.0443, 0.7603], ["N", 0.6311, 0.6383, 0.2452], ["N", 0.9807, 0.9803, 0.4072], ["N", 0.4677, 0.7551, 0.0738], ["O", 0.6362, 0.1853, 0.1742], ["O", 0.187, 0.7346, 0.9814], ["O", 0.5914, 0.572, 0.9651], ["Zr", 0.2076, 0.68, 0.1802], ["Zr", 0.9538, 0.3504, 0.9153], ["Zr", 0.1216, 0.9681, 0.2623], ["Y", 0.0057, 0.7811, 0.4828], ["O", 0.1397, 0.1318, 0.1813], ["O", 0.5178, 0.3925, 0.804], ["O", 0.8555, 0.1493, 0.0457], ["Zr", 0.645, 0.7968, 0.5957], ["O", 0.3751, 0.7075, 0.3102], ["Zr", 0.4802, 0.5604, 0.1213], ["Zr", 0.4971, 0.2854, 0.2547], ["O", 0.5747, 0.7251, 0.7563], ["O", 0.4714, 0.8504, 0.5469], ["O", 0.0149, 0.4752, 0.7895], ["O", 0.3939, 0.0893, 0.6098], ["O", 0.0875, 0.8865, 0.6518], ["O", 0.4526, 0.5807, 0.5367], ["O", 0.5847, 0.3999, 0.5698], ["Zr", 0.0006, 0.7929, 0.0138], ["Y", 0.4122, 0.1847, 0.9711], ["O", 0.2779, 0.3108, 0.3709], ["O", 0.1372, 0.435, 0.5613], ["O", 0.2933, 0.5248, 0.1174], ["Y", 0.842, 0.2968, 0.2031], ["O", 0.6708, 0.8751, 0.41], ["O", 0.4458, 0.4649, 0.3104], ["O", 0.8759, 0.3326, 0.543], ["O", 0.2475, 0.8741, 0.1556], ["Y", 0.1956, 0.6983, 0.7626], ["Zr", 0.0026, 0.4447, 0.4328], ["O", 0.0077, 0.276, 0.3484], ["O", 0.3568, 0.2381, 0.1517], ["O", 0.6865, 0.9132, 0.1502], ["O", 0.2312, 0.6873, 0.5475], ["O", 0.984, 0.7236, 0.8225], ["Zr", 0.9595, 0.142, 0.5051], ["O", 0.8077, 0.4303, 0.0484], ["Zr", 0.6776, 0.0643, 0.0416], ["O", 0.8019, 0.2958, 0.8251], ["Zr", 0.5551, 0.5444, 0.6994], ["O", 0.9558, 0.5939, 0.5467], ["O", 0.4611, 0.9517, 0.3392], ["O", 0.8856, 0.4871, 0.2958], ["O", 0.8653, 0.7575, 0.3269], ["O", 0.1576, 0.5189, 0.3317], ["Zr", 0.7375, 0.1165, 0.7615], ["Zr", 0.8882, 0.5958, 0.7164], ["Zr", 0.292, 0.4989, 0.4687], ["Zr", 0.7125, 0.2801, 0.4857], ["O", 0.613, 0.1903, 0.9085], ["Y", 0.6428, 0.7661, 0.9487], ["O", 0.3395, 0.3473, 0.5868], ["O", 0.6309, 0.1836, 0.6272], ["O", 0.7565, 0.9651, 0.8764], ["O", 0.2411, 0.9973, 0.4172], ["Zr", 0.9298, 0.9142, 0.7498], ["O", 0.4971, 0.9977, 0.9974], ["Zr", 0.4691, 0.2654, 0.6709], ["N", 0.8986, 0.0792, 0.6748]]}, "run_times": ["r²SCAN and HSE06 on the channel's crystal in our DFT code (4 atoms): 11 s on 16 vCPUs (Intel Xeon).", "melt, quench and vibrations of the glass with PET-MAD, 6 runs (98 atoms): 2,125 to 4,148 s each on 4 vCPUs (AMD EPYC).", "r²SCAN relaxation of the glass in our DFT code, 6 runs (98 atoms): 139 to 574 s each on 16 vCPUs (Intel Xeon).", "levels of the glass in our DFT code, once with HSE06 and twice with dielectric-dependent PBE0, 6 runs (98 atoms): 274 to 1,052 s each on 16 vCPUs (Intel Xeon).", "melt and quench of the insulator on the channel with PET-MAD, 10 runs (289 atoms): 1,428 to 4,522 s each on 16 vCPUs (AMD EPYC).", "r²SCAN relaxation of the stack in our DFT code, 10 runs (379 atoms): 509 to 1,255 s each on 16 vCPUs (Intel Xeon)."]}